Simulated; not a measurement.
{"material": "amorphous Ge₄₂Sb₇Te₃₀Se₂₁", "family": "selector and phase-change alloys", "design": {"base": "Ge", "second": "Se", "second_percent": 21, "third": "Te", "third_percent": 30, "fourth": "Sb", "fourth_percent": 7}, "nominal_atomic_percent": {"Ge": 42.0, "Sb": 7.0, "Se": 21.0, "Te": 30.0}, "method": "One cell of this glass, which learned potentials quenched from the melt and DFT then relaxed. One cell's values scatter about the glass's. The melts were cooled under a load, which was chosen to bring six trial glasses near their measured densities. So fast a quench leaves more disorder than a real glass has, and the composition may really crystallise or unmix. The cells were relaxed in r²SCAN+rVV10 at one k-point, without spin, first by VASP and then more tightly by our DFT code, which moved this cell's atoms by up to 0.08 Å. The density, the neighbours, the spectrum and HSE06's levels are our DFT code's, of the cells as it left them. The moduli, the formation energy and any dielectric constant are VASP's, of the cells as VASP had left them. A cell counts as relaxed if no force is over 0.15 eV/Å. A learned potential proposes how the ions follow a strain or a field, and directions in which it slides are pinned. That can leave one cell's modulus a fifth too high. The moduli are Voigt's averages, an upper bound. Neighbours are counted within 0.4 Å of the sum of their covalent radii but not across four-membered rings, and their means are over the atoms. The mean bond length averages each kind of bond's median. The formation energy is from the elements' crystals and molecules, whose runs had their own cutoff and k-meshes, with no correction. The electrons' responses are plain r²SCAN's. The spectrum is our DFT code's, of independent electrons on a 2×2×2 mesh, with the empty bands raised by HSE06's shift. Tauc's line is fitted where α is 100,000 to 400,000 per cm. The index is at 1550 nm, from that spectrum alone. The index leaves out the defects' absorption, below the Tauc gap or under 0.25 eV in r²SCAN. A nearly gapless cell's index can be a fifth from the others'. In plain r²SCAN this cell's gap is 0.26 eV at Γ, but 0.03 eV on the spectrum's mesh, so a gap at Γ overstates its band gap.", "check_against_measurements": {"summary": "Against measurements on chalcogenide films and glasses, this method's mean error, and its root-mean-square error in a change, were: density 3% low and 4% (32 cases, and 1 with no value); Young's modulus 14% low and 20% (32 cases); index 7% high and 11% (18 cases); dielectric constant κ 4% high and 24% (8 cases, and 2 with no value); Tauc gap 22% low and 29% (27 cases). Over amorphous materials of all sorts, they were 1% high and 2% for 50 bond lengths, and 1% high and 13% for 53 coordination numbers. Between like materials the Tauc gap did no better than predicting no change. There were too few cases to judge dielectric constant κ. No formation energy or thermal conductivity was compared. The check didn't have our DFT code's relaxation, spectra and levels, so the errors with those are untested.", "properties": {"density": {"bar": "met", "least_change_taken_as_resolved": "10%"}, "Young's modulus": {"bar": "missed, with an error in a change of 20%, against a bar of 13% and 44% for predicting no change", "least_change_taken_as_resolved": "22%"}, "refractive index": {"bar": "missed, with an error in a change of 11%, against a bar of 3.5% and 22% for predicting no change", "least_change_taken_as_resolved": "13%"}, "mean bond length": {"bar": "missed, with an error in a change of 2.7% among films, against a bar of 2% and 22% for predicting no change", "least_change_taken_as_resolved": "4%"}, "mean coordination number": {"bar": "missed, with an error in a change of 13% (15% among films), against a bar of 10% and 69% for predicting no change", "least_change_taken_as_resolved": "17%"}}, "failed": {"Tauc gap, between like materials": "an error in a change of 29%, against a bar of 9% and 24% for predicting no change"}}, "atoms_in_the_cell": {"Ge": 42, "Sb": 6, "Se": 21, "Te": 30}, "density_g_per_cm3": 5.334, "youngs_modulus_gpa": null, "mean_coordination": 2.949, "mean_bond_length_angstrom": 2.647, "formation_energy_ev_per_atom": -0.013, "refractive_index": 4.29, "tauc_gap_ev": 0.499, "bulk_modulus_gpa": null, "shear_modulus_gpa": null, "hse06_gap_between_levels_at_gamma_ev": 0.365, "failures": ["It gave no response to a field. As VASP had left it, its gap in r²SCAN is under 0.25 eV, which is too narrow for a finite field."], "structure_from_the_learned_potential": {"cubic_cell_side_angstrom": 14.109, "positions_angstrom": {"Ge": [[10.297, 0.644, 1.913], [5.857, 5.207, 11.783], [10.179, 8.764, 14.059], [5.92, 1.183, 13.44], [11.937, 12.932, 1.493], [13.706, 8.847, 9.06], [8.834, 4.304, 0.409], [8.389, 13.914, 4.262], [9.592, 3.365, 9.679], [2.237, 5.72, 10.807], [12.147, 12.863, 13.161], [12.029, 9.809, 10.719], [1.177, 5.042, 2.711], [4.163, 9.347, 7.477], [8.268, 9.788, 9.502], [3.535, 2.333, 3.433], [7.946, 14.005, 12.152], [3.819, 6.396, 8.913], [0.447, 12.578, 6.696], [10.035, 1.819, 4.183], [11.698, 4.572, 5.541], [6.572, 12.063, 11.378], [5.846, 11.568, 0.521], [6.346, 8.167, 12.794], [1.909, 1.138, 8.745], [3.062, 3.742, 13.919], [5.782, 2.036, 4.435], [2.892, 6.209, 5.297], [10.728, 5.382, 2.061], [12.36, 8.003, 4.65], [2.322, 9.221, 0.089], [7.589, 0.647, 7.799], [1.17, 2.325, 5.202], [12.151, 2.635, 12.817], [6.83, 10.608, 5.105], [10.341, 13.504, 11.515], [5.01, 1.575, 11.05], [11.259, 11.699, 4.947], [1.153, 10.827, 9.602], [6.103, 7.401, 7.53], [5.66, 8.225, 2.973], [2.317, 9.757, 11.607]], "Sb": [[3.939, 12.462, 2.43], [8.054, 4.426, 6.455], [13.541, 9.198, 2.511], [11.803, 5.764, 11.836], [0.222, 13.35, 2.617], [0.095, 4.878, 8.392]], "Se": [[2.329, 7.654, 7.351], [8.31, 13.377, 1.91], [7.504, 9.847, 2.952], [4.607, 3.733, 10.205], [10.443, 8.122, 11.547], [4.541, 12.296, 12.563], [13.061, 10.698, 12.717], [9.413, 4.814, 12.139], [9.125, 12.195, 5.839], [2.683, 11.354, 7.854], [7.476, 1.464, 10.302], [0.807, 3.79, 10.736], [3.543, 5.986, 12.858], [9.538, 2.285, 7.303], [10.023, 1.802, 13.928], [6.343, 3.608, 13.709], [4.02, 0.061, 9.539], [13.619, 6.22, 5.582], [4.81, 9.279, 0.486], [2.202, 0.277, 6.308], [7.776, 10.235, 12.398]], "Te": [[13.149, 2.616, 7.076], [1.814, 11.875, 0.473], [10.467, 11.621, 9.552], [12.369, 3.552, 3.109], [10.023, 6.98, 4.09], [4.228, 9.876, 4.69], [0.064, 13.206, 9.58], [10.832, 10.775, 2.527], [13.904, 0.68, 13.361], [0.878, 11.11, 4.171], [5.859, 13.514, 4.88], [12.226, 7.073, 0.658], [0.499, 7.681, 11.413], [6.476, 11.665, 8.822], [8.062, 7.183, 0.663], [12.097, 9.819, 6.564], [2.658, 3.93, 6.814], [3.937, 4.665, 2.257], [12.472, 13.999, 5.069], [7.842, 3.273, 3.323], [0.491, 4.346, 0.217], [11.518, 1.474, 10.355], [11.385, 5.512, 8.971], [1.905, 7.685, 2.593], [8.169, 8.877, 6.738], [5.844, 2.696, 7.012], [5.711, 6.192, 5.223], [4.392, 8.704, 10.341], [7.73, 5.793, 8.997], [3.789, 0.902, 1.196]]}}, "structure_relaxed_by_dft": {"cubic_cell_side_angstrom": 14.236, "positions_angstrom": {"Ge": [[10.363, 0.58, 1.804], [5.775, 5.221, 11.952], [10.421, 8.879, 14.063], [5.816, 1.224, 13.473], [11.976, 12.944, 1.454], [13.77, 8.807, 9.167], [8.912, 4.573, 0.457], [8.215, 14.133, 4.082], [9.634, 3.431, 10.028], [2.285, 5.778, 10.911], [12.154, 12.824, 13.223], [12.071, 9.776, 10.799], [1.312, 5.357, 2.633], [4.454, 9.654, 7.899], [8.424, 9.844, 9.865], [3.479, 2.473, 3.462], [7.906, 14.192, 12.265], [3.873, 6.497, 8.936], [0.462, 12.649, 6.61], [10.088, 1.839, 3.996], [11.819, 4.754, 5.762], [6.553, 12.24, 11.466], [5.756, 11.862, 0.398], [6.601, 8.4, 12.825], [1.826, 1.072, 8.796], [3.039, 3.759, 13.948], [5.765, 2.257, 4.531], [2.887, 6.423, 5.332], [10.906, 5.492, 2.07], [12.563, 8.08, 4.618], [2.592, 9.627, 14.154], [7.722, 0.786, 7.871], [1.149, 2.446, 5.235], [12.14, 2.248, 12.781], [7.515, 10.272, 5.216], [10.266, 13.409, 11.571], [4.918, 1.577, 11.077], [11.151, 11.682, 4.899], [1.044, 10.907, 9.627], [6.22, 7.443, 7.706], [5.402, 8.422, 3.361], [2.172, 9.716, 11.62]], "Sb": [[3.834, 12.684, 2.379], [8.292, 4.496, 6.612], [13.625, 9.326, 2.377], [12.485, 4.916, 12.276], [0.075, 13.431, 2.746], [0.167, 4.928, 8.534]], "Se": [[2.519, 7.875, 7.384], [8.271, 13.588, 1.724], [7.651, 9.467, 3.026], [4.527, 3.8, 10.37], [10.574, 8.142, 11.675], [4.423, 12.284, 12.525], [13.148, 10.71, 12.764], [9.814, 4.966, 12.425], [8.909, 12.288, 5.741], [2.699, 11.481, 8.031], [7.413, 1.492, 10.382], [0.803, 3.811, 10.908], [3.453, 6.079, 13.049], [9.681, 2.424, 7.505], [10.061, 1.865, 14.006], [6.399, 3.57, 13.72], [4.018, 0.09, 9.462], [13.8, 6.322, 5.646], [5.001, 9.435, 0.46], [2.123, 0.349, 6.323], [7.938, 10.552, 12.56]], "Te": [[13.338, 2.733, 7.151], [1.682, 12.088, 0.419], [10.564, 11.625, 9.557], [12.319, 3.542, 3.349], [10.215, 7.044, 4.102], [4.891, 10.482, 5.148], [0.019, 13.301, 9.697], [10.763, 10.822, 2.421], [13.979, 0.516, 13.426], [1.158, 11.234, 4.235], [5.695, 13.857, 4.771], [12.452, 7.218, 0.693], [0.422, 7.679, 11.53], [6.607, 11.678, 8.92], [8.264, 7.324, 0.576], [12.221, 9.904, 6.524], [2.708, 4.111, 6.724], [3.953, 4.738, 2.133], [12.474, 13.97, 5.136], [7.861, 3.27, 3.279], [0.468, 3.886, 0.592], [11.455, 1.273, 10.395], [11.693, 5.393, 9.502], [1.916, 7.973, 1.97], [8.52, 8.73, 7.056], [5.998, 2.852, 7.138], [5.714, 6.343, 5.311], [4.359, 8.695, 10.584], [7.844, 5.757, 9.13], [3.714, 0.99, 1.227]]}}, "structure_as_vasp_had_left_it": {"cubic_cell_side_angstrom": 14.248, "positions_angstrom": {"Ge": [[10.368, 0.579, 1.802], [5.783, 5.25, 11.96], [10.414, 8.883, 14.079], [5.822, 1.233, 13.487], [11.981, 12.949, 1.451], [13.768, 8.804, 9.172], [8.911, 4.547, 0.427], [8.217, 14.145, 4.084], [9.648, 3.471, 10.068], [2.286, 5.787, 10.922], [12.158, 12.826, 13.229], [12.065, 9.781, 10.802], [1.304, 5.358, 2.637], [4.466, 9.675, 7.914], [8.417, 9.863, 9.875], [3.476, 2.474, 3.476], [7.917, 14.221, 12.275], [3.865, 6.505, 8.934], [0.472, 12.662, 6.617], [10.101, 1.838, 4.0], [11.824, 4.75, 5.775], [6.552, 12.276, 11.469], [5.767, 11.858, 0.397], [6.612, 8.416, 12.815], [1.819, 1.084, 8.81], [3.047, 3.75, 13.956], [5.771, 2.256, 4.532], [2.879, 6.432, 5.336], [10.894, 5.492, 2.08], [12.583, 8.082, 4.628], [2.592, 9.637, 14.164], [7.774, 0.778, 7.882], [1.151, 2.451, 5.245], [12.164, 2.229, 12.779], [7.531, 10.271, 5.219], [10.27, 13.418, 11.574], [4.924, 1.598, 11.088], [11.167, 11.689, 4.897], [1.032, 10.913, 9.633], [6.221, 7.457, 7.717], [5.401, 8.425, 3.361], [2.163, 9.724, 11.631]], "Sb": [[3.835, 12.687, 2.4], [8.282, 4.495, 6.621], [13.635, 9.327, 2.373], [12.565, 4.891, 12.294], [0.072, 13.45, 2.744], [0.177, 4.941, 8.53]], "Se": [[2.512, 7.893, 7.384], [8.268, 13.603, 1.721], [7.662, 9.453, 3.029], [4.539, 3.825, 10.371], [10.545, 8.168, 11.681], [4.426, 12.308, 12.541], [13.146, 10.706, 12.774], [9.863, 4.976, 12.431], [8.921, 12.293, 5.741], [2.7, 11.5, 8.049], [7.429, 1.511, 10.388], [0.815, 3.803, 10.916], [3.451, 6.082, 13.066], [9.702, 2.444, 7.5], [10.08, 1.863, 14.008], [6.409, 3.586, 13.728], [4.012, 0.102, 9.484], [13.816, 6.314, 5.66], [5.004, 9.428, 0.449], [2.132, 0.356, 6.336], [7.938, 10.589, 12.575]], "Te": [[13.352, 2.731, 7.169], [1.679, 12.097, 0.418], [10.565, 11.639, 9.551], [12.331, 3.54, 3.354], [10.228, 7.052, 4.123], [4.904, 10.492, 5.155], [0.003, 13.311, 9.694], [10.765, 10.821, 2.415], [14.002, 0.494, 13.43], [1.183, 11.252, 4.232], [5.691, 13.86, 4.77], [12.452, 7.215, 0.695], [0.411, 7.684, 11.548], [6.601, 11.705, 8.918], [8.259, 7.313, 0.564], [12.247, 9.915, 6.532], [2.722, 4.116, 6.737], [3.951, 4.739, 2.136], [12.487, 13.986, 5.141], [7.873, 3.281, 3.287], [0.471, 3.868, 0.596], [11.458, 1.275, 10.392], [11.724, 5.419, 9.528], [1.918, 7.975, 1.965], [8.533, 8.734, 7.071], [6.004, 2.814, 7.151], [5.713, 6.348, 5.318], [4.356, 8.703, 10.598], [7.849, 5.765, 9.146], [3.712, 0.986, 1.241]]}}, "notes_on_the_results": {"why_null": "Values of youngs_modulus_gpa, bulk_modulus_gpa and shear_modulus_gpa that aren't known to be sound are left out."}, "run_times": ["melt and quench on a learned NEP in LAMMPS, and an anneal on PET-MAD-S 1.6, 6 runs (99 to 101 atoms): 1,064 to 1,320 s each on 4 vCPUs (AMD EPYC).", "r²SCAN+rVV10 relaxation in our DFT code, 6 runs (99 to 101 atoms): 104 to 235 s each on 8 vCPUs (AMD EPYC).", "r²SCAN optical spectrum and HSE06 levels in our DFT code, 6 runs (99 to 101 atoms): 110 to 294 s each on 16 vCPUs (AMD EPYC, Intel Xeon)."]}